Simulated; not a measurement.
{"formula": "Mn3OF5", "space_group": "P-1", "property": "orbital make-up of the electronic states", "method": {"name": "r²SCAN+U (U = 1.7 eV on Mn), with Löwdin's projections of the states", "program": "our DFT code", "known_error": "In our tests on eleven compounds of Cr to Ni, VASP's U, which acts on other orbitals than our DFT code's, gave the d states 1 to 9 points more of the valence edge, in one made the lowest empty state another band's, and moved the d states' centre up by up to 0.4 eV and the anion's p down by up to 0.6 in the five where those were compared, while another choice of orbitals often changes a share by 10 to 60% of itself."}, "notes": ["Our DFT code projects the states on free atoms' orbitals, made orthogonal by Löwdin's method, and our own script averages over energy, so counts and shares are approximate.", "A shell's centre is the mean energy of the middle 80% of its filled states, over all its element's atoms, and its marks are the means around their 10% and 90% points. Its count includes its share of the bonds, so a formally empty shell has one too.", "What a shell has below the lowest energy that is counted, as in the 2s bands of N, O and F, is left out, so its count can be short.", "Energies are from the Fermi level, and states are counted down to −12 eV. A shell may have gaps between its marks, so its centre is a mean and needn't be a level. Weight in a distant band can pull a mark far out, and the centre too.", "The U lowers the filled states of the shell that it acts on and raises the empty ones, so these figures depend on its size.", "Densities of states are of both spins, and are converged to about 5%, except beside narrow peaks and in dips. Those at the Fermi level are averaged over about 0.1 eV, so beside a steep edge they take in its tail.", "The rest of the states lies in shells that aren't named, such as most elements' outer s, or in no orbital, as between the atoms. Most metals' empty p shells aren't projected on, so their neighbours' counts and shares take in part of that weight.", "The remaining notes are on the crystal's structure and ground state.", "r²SCAN+U can choose the wrong magnetic order, or give one to a crystal that really has none."], "caution": "The crystal's structure or ground state is in some doubt; see the notes after the results.", "structure": {"cell": {"a": 5.747, "b": 5.795, "c": 7.594, "alpha": 72.64, "beta": 72.52, "gamma": 70.72}, "sites": [["Mn", "1a", 0, 0, 0], ["Mn", "1b", 0, 0, 0.5], ["Mn", "2i", 0.3242, 0.3201, 0.1747], ["Mn", "2i", 0.3721, 0.3014, 0.6598], ["O", "2i", 0.3267, 0.9855, 0.3428], ["F", "2i", 0.0616, 0.6168, 0.6627], ["F", "2i", 0.1076, 0.0905, 0.6972], ["F", "2i", 0.2459, 0.2236, 0.9588], ["F", "2i", 0.2995, 0.6807, 0.0053], ["F", "2i", 0.4289, 0.438, 0.3651]], "relaxed_in": "r²SCAN+U (U = 1.7 eV on Mn)", "starting_structure": "a calculated one from the Alexandria database"}, "values": {"filled_shells": {"Mn 3d": {"electrons_per_atom": 5.0, "centre_eV": -3.42, "lower_mark_eV": -6.5, "upper_mark_eV": -1.3}, "O 2p": {"electrons_per_atom": 5.1, "centre_eV": -3.66, "lower_mark_eV": -6.1, "upper_mark_eV": -1.2}, "F 2p": {"electrons_per_atom": 5.7, "centre_eV": -5.68, "lower_mark_eV": -7.1, "upper_mark_eV": -3.7}}, "states_at_the_fermi_level_per_eV_per_atom": 0.15, "mean_states_per_eV_per_atom_in_ranges_from_the_fermi_level": {"−1.5 to 0 eV": 0.24, "−0.3 to 0 eV": 0.14, "0 to 0.3 eV": 0.16, "0 to 1.5 eV": 0.074}, "shares_at_the_fermi_level_percent": {"Mn 3d": 52, "O 2p": 28, "F 2p": 15, "the rest": 5}, "states_at_the_fermi_level_per_eV_per_atom_of_its_element": {"Mn 3d": 0.24, "O 2p": 0.39, "F 2p": 0.042}}, "ground_state": {"method": "r²SCAN+U", "program": "our DFT code", "energy_above_hull_meV_per_atom": 39, "magnetic_order": "ferromagnetic", "kind_of_order_is_decided_in_this_method": false}, "notes_on_the_results": {"notes": ["Within 1.5 eV of the Fermi level the density of states, per eV and atom and averaged over about 0.1 eV, is highest (0.48) at −1.05 eV. It stays above half of that from −1.98 to −0.88 eV, which reaches beyond those 1.5 eV. Within 1.5 eV of the Fermi level it is lowest (0.000) at the upper end of that range.", "The remaining notes are on the crystal's structure and ground state.", "Another structure of this formula, one from the Materials Project in space group C2/m, lies 17 meV per atom below the crystal.", "The magnetic order is undecided, since the lowest states are too close to rank with confidence.", "The electrons with a U may settle in several states, and this is the lowest that a search found in this cell.", "The crystal comes out as a metal with its U, which suits insulators: a U favours moments, and an order of charges or orbitals that would open a gap can be missed."]}, "run_times": {"this_property": ["Our DFT code, r²SCAN+U single point with density of states (18 atoms, 245 k-points, 1,560-point k-mesh for the density of states, spin-polarised): 6.3 min on 16 vCPUs (Intel Xeon)."]}}